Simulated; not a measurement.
{"formula": "Sr6Se5", "space_group": "C2/m", "property": "electronic permittivity and Born charges", "method": {"name": "HSE06 perturbation theory, with the ions held, on the structure from r²SCAN+rVV10", "program": "dft", "known_error": "In our tests of HSE06 on 19 crystals without moments, the electronic permittivity was typically 2% from the measured one, and at worst 35% too low."}, "notes": ["The indices and the reflectance, at normal incidence, hold well below the gap and above the vibrations, and the polarisability is by Clausius and Mossotti's relation. A single permittivity is a mean over directions, and the single index and the reflectance follow from the mean electronic permittivity. The principal indices are listed lowest first, and the birefringence is their spread.", "Tensors have x along a and y in the plane of a and b, and a Born tensor is that of the atom at its site's listed position, with a row for each direction of the field. An element's sites are numbered in the structure's order.", "The structure's stability wasn't tested in HSE06."], "caution": "Some of these results are doubtful; see the notes after them.", "values": {"electronic_permittivity": 6.46, "refractive_index": 2.54, "principal_refractive_indices": [2.533, 2.539, 2.555], "birefringence": 0.022, "reflectance_below_the_gap": 0.19, "electronic_polarisability_Å3_per_formula_unit": 55.8, "electronic_permittivity_tensor": [[6.45, 0, 0.05], [0, 6.45, 0], [0.05, 0, 6.5]], "born_charges_e": [{"site": "Sr1", "mean": 2.16, "tensor": [[2.23, 0, -0.02], [0, 2.05, 0], [-0.02, 0, 2.21]]}, {"site": "Sr2", "mean": 2.2, "tensor": [[2.17, -0.03, 0.01], [-0.14, 2.26, -0.03], [0, -0.01, 2.18]]}, {"site": "Se1", "mean": -2.61, "tensor": [[-2.68, 0, -0.42], [0, -2.24, 0], [-0.43, 0, -2.91]]}, {"site": "Se2", "mean": -2.6, "tensor": [[-2.33, 0, 0.2], [0, -2.54, 0], [0.23, 0, -2.92]]}, {"site": "Se3", "mean": -2.67, "tensor": [[-2.9, 0, 0.01], [0, -2.91, 0], [0.01, 0, -2.19]]}]}, "structure": {"cell": {"a": 7.625, "b": 13.206, "c": 7.627, "beta": 109.5}, "sites": [["Sr", "4i", 0.252, 0, 0.7492], ["Sr", "8j", 0.2482, 0.3346, 0.7484], ["Se", "2a", 0, 0, 0], ["Se", "4g", 0, 0.3322, 0], ["Se", "4h", 0, 0.1665, 0.5]], "relaxed_in": "r²SCAN+rVV10", "starting_structure": "a guess, made by putting other elements into a known structure and scaling its cell"}, "ground_state": {"method": "r²SCAN+rVV10", "program": "dft", "energy_above_hull_meV_per_atom": 43, "magnetic_order": "none"}, "notes_on_the_results": {"notes": ["The DFT code puts the error of ε∞ from its k-points at 0.085, or 1.3% of its mean, which is within the 5% that we allow.", "Where the gap without exact exchange is narrow or closed, as it is here, HSE06's electronic permittivity can be far off.", "The remaining notes are on the crystal's structure and ground state.", "In r²SCAN+rVV10, a gap as narrow as this crystal's is often half the real one, or less."]}, "run_times": {"this_property": ["HSE06 single point (11 atoms, 3×3×3 k-mesh): 33 s on 16 vCPUs (Intel Xeon).", "HSE06 DFPT permittivity and Born charges with their ground state (11 atoms, 3×3×3 k-mesh, 6×6×6 k-mesh for the field's response in a reduced basis, 2×2×2 k-mesh for the exact exchange in that response): 36 min on 32 vCPUs (Intel Xeon).", "Together these used 20 vCPU-hours."]}}